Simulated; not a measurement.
{"formula": "Co(HSeO3)2·2H2O", "space_group": "P2_1/c", "property": "dielectric response", "method": {"name": "r²SCAN+U+rVV10 (U = 2.3 eV on Co) finite displacements for the vibrations and the Born charges, by forces and Berry phases, and HSE06 perturbation theory for the electronic permittivity, at 0 K, in its magnetic order", "program": "dft", "known_error": "In our tests of this method on magnetic insulators in which HSE06 gave a value, most of them with a U, the electronic permittivity was typically 5% from the measured one (12 crystals, whose mean errors reached 10%), and the static one typically 7% (15, many measured at room temperature, whose mean errors reached 21%), but no tested crystal was molecular or hydrogen-bonded or was made of layers or chains."}, "notes": ["Harmonic stretches of bonds to H lie several per cent above the real ones.", "Any group that turns in the real crystal, and would add to the static permittivity, is held here in one orientation.", "The indices and the reflectance, at normal incidence, hold well below the gap and above the vibrations, and the polarisability is by Clausius and Mossotti's relation. A single permittivity is a mean over directions, and the single index and the reflectance follow from the mean electronic permittivity. The principal indices are listed lowest first, and the birefringence is their spread.", "Tensors have x along a and y in the plane of a and b, and a Born tensor is that of the atom at its site's listed position, with a row for each direction of the field. An element's sites are numbered in the structure's order.", "The listed frequencies are harmonic, at Γ and transverse, with each degenerate set given once. Stability away from Γ wasn't calculated.", "The remaining notes are on the crystal's structure and ground state.", "In our tests on oxides, the gap in r²SCAN with a U missed measured ones by 0.5 eV on average, and was about as often too wide as too narrow.", "r²SCAN+U+rVV10 can choose the wrong magnetic order, or give one to a crystal that really has none."], "caution": "Some of these results are doubtful; see the notes after them.", "structure": {"cell": {"a": 7.067, "b": 6.795, "c": 8.318, "beta": 120.32}, "sites": [["Co", "2a", 0, 0, 0], ["H", "4e", 0.1178, 0.2149, 0.3746], ["H", "4e", 0.2089, 0.161, 0.5853], ["H", "4e", 0.5051, 0.0287, 0.2371], ["Se", "4e", 0.333, 0.7355, 0.39], ["O", "4e", 0.0795, 0.6794, 0.3447], ["O", "4e", 0.2008, 0.2324, 0.0034], ["O", "4e", 0.2896, 0.5669, 0.7545], ["O", "4e", 0.3451, 0.5452, 0.2441]], "relaxed_in": "r²SCAN+U+rVV10 (U = 2.3 eV on Co)", "starting_structure": "a calculated one from the Materials Project"}, "values": {"static_permittivity": 5.71, "electronic_permittivity": 2.9, "ionic_permittivity": 2.82, "refractive_index": 1.7, "principal_refractive_indices": [1.643, 1.714, 1.748], "birefringence": 0.105, "reflectance_below_the_gap": 0.068, "electronic_polarisability_Å3_per_formula_unit": 15.9, "static_permittivity_tensor": [[6.02, 0, -0.19], [0, 6.32, 0], [-0.19, 0, 4.8]], "electronic_permittivity_tensor": [[3.03, 0, -0.1], [0, 2.94, 0], [-0.1, 0, 2.73]], "born_charges_e": [{"site": "Co", "mean": 2.28, "tensor": [[2.31, -0.53, -0.45], [-0.44, 2.29, -0.28], [-0.07, 0.18, 2.23]]}, {"site": "H1", "mean": 0.66, "tensor": [[0.42, 0.06, 0.45], [-0.02, 0.33, 0.18], [0.2, 0.2, 1.24]]}, {"site": "H2", "mean": 0.6, "tensor": [[0.42, -0.05, -0.04], [-0.06, 0.75, -0.42], [0.01, -0.3, 0.62]]}, {"site": "H3", "mean": 0.76, "tensor": [[1.33, 0.3, 0.02], [0.77, 0.57, 0.08], [-0.2, 0.04, 0.38]]}, {"site": "Se", "mean": 2.64, "tensor": [[3.1, 0.01, -0.33], [0.12, 3.0, -0.09], [-0.44, -0.2, 1.84]]}, {"site": "O1", "mean": -1.5, "tensor": [[-2.3, -0.62, -0.33], [-0.58, -1.02, 0.08], [0.28, 0.29, -1.2]]}, {"site": "O2", "mean": -1.22, "tensor": [[-1.22, -0.14, -0.29], [-0.2, -1.11, -0.1], [-0.14, -0.03, -1.34]]}, {"site": "O3", "mean": -1.6, "tensor": [[-1.35, 0.39, 0.21], [0.32, -1.94, -1.08], [0, -0.4, -1.49]]}, {"site": "O4", "mean": -1.48, "tensor": [[-1.56, 0.68, 0.53], [0.77, -1.72, -0.64], [0.32, -0.21, -1.16]]}], "infrared_active_frequencies_cm-1": [81, 84, 98, 115, 122, 133, 138, 153, 181, 196, 200, 213, 214, 223, 232, 267, 271, 302, 324, 341, 341, 354, 363, 370, 378, 492, 505, 580, 588, 593, 638, 738, 746, 753, 783, 787, 800, 835, 836, 895, 915, 1126, 1156, 1618, 1639, 3184, 3189, 3213, 3235, 3529, 3531], "permittivity_that_each_adds": [0.02, 0.12, 0.03, 0.06, 0.2, 0.0, 0.01, 0.13, 0.01, 0.0, 0.01, 0.1, 0.04, 0.17, 0.06, 0.03, 0.11, 0.21, 0.02, 0.01, 0.01, 0.13, 0.04, 0.0, 0.08, 0.2, 0.0, 0.16, 0.04, 0.07, 0.02, 0.19, 0.03, 0.07, 0.08, 0.06, 0.03, 0.04, 0.0, 0.0, 0.06, 0.02, 0.02, 0.01, 0.0, 0.04, 0.01, 0.0, 0.03, 0.01, 0.01], "other_optical_frequencies_cm-1": [62, 67, 83, 89, 117, 117, 139, 147, 158, 165, 209, 212, 230, 251, 285, 295, 320, 322, 323, 341, 367, 382, 484, 488, 577, 595, 599, 620, 731, 746, 757, 761, 783, 808, 841, 844, 899, 902, 1129, 1162, 1631, 1639, 3185, 3191, 3210, 3227, 3523, 3529], "highest_polar_longitudinal_frequency_cm-1": 3549}, "ground_state": {"method": "r²SCAN+U+rVV10", "program": "dft", "energy_above_hull_meV_per_atom": 0, "magnetic_order": "ferromagnetic", "kind_of_order_is_decided_in_this_method": false}, "notes_on_the_results": {"notes": ["Those differ slightly, which adds to the error of any difference between the runs, and can by itself fail a check.", "Perturbation theory here doesn't take r²SCAN with spin, so the electronic permittivity is HSE06's, on the same structure. The field's k-mesh was a little too coarse. So HSE06's response is corrected by half of the change that PBEsol+U shows from that mesh to a converged one, since HSE06's electronic permittivity changed by about that share in our tests. Uncorrected, the mean electronic permittivity is 2.88.", "Light that passes straight through the layers has indices of 1.697 and 1.714, which differ by 0.018.", "For a field straight across the layers the static permittivity is 5.55. Of the 2.82 that the ions add to the mean permittivity, 0.21 comes from the vibration at 302 cm⁻¹ (kinetic energy 78% O and 14% Se). The lowest vibration that adds 0.1 or more is at 84 cm⁻¹ (44% Se, 41% O and 14% Co), and adds 0.12. The polar vibrations' mean frequency, weighted by what each adds and taken over inverse squares, is 213 cm⁻¹.", "The lowest optical vibration's kinetic energy is 59% Se and 40% O, and the highest one's 94% H.", "The structure's symmetry forbids piezoelectricity.", "A comparison in PBEsol, with a U of 3.32 eV on Co, without dispersion forces, on the crystal relaxed again, gave no result. One of its runs stopped before its end. That relaxation, and any run in PBEsol with phonons or Berry phases, count in this record's times, but not in its values.", "The remaining notes are on the crystal's structure and ground state.", "The magnetic order is undecided, since the lowest states are too close to rank with confidence.", "The gap depends on the order: in r²SCAN+U+rVV10 and on the same k-points, another state, with opposed spins and no net moment, has a gap that is 0.17 eV wider."]}, "run_times": {"this_property": ["r²SCAN+U+rVV10 finite-difference Γ-point phonons with their ground state (34 atoms, 30 k-points, spin-polarised): 22 min on 16 vCPUs (Intel Xeon).", "r²SCAN+U+rVV10 single point with Berry-phase polarisation, 52 runs (34 atoms, 48 k-points, spin-polarised): 16 to 74 s each on 16 vCPUs, summing to 38 min.", "HSE06 single point (34 atoms, 8 k-points, spin-polarised): 49 s on 16 vCPUs (Intel Xeon).", "HSE06 DFPT permittivity and Born charges with their ground state (34 atoms, 8 k-points, spin-polarised): 33 min on 16 vCPUs (Intel Xeon).", "PBEsol+U single point, 2 runs (34 atoms, 30 k-points, spin-polarised): 19 to 27 s each on 4 vCPUs (AMD EPYC).", "PBEsol+U single point (34 atoms, 120 k-points, spin-polarised): 22 s on 16 vCPUs (Intel Xeon).", "PBEsol+U search for the lowest filling of the orbitals (34 atoms, 8 k-points, spin-polarised, light settings): 59 s on 4 vCPUs (AMD EPYC).", "PBEsol+U single point with band energies, 4 runs (34 atoms, 120 k-points, spin-polarised): from 19 s (bands at 5 k-points) to 45 s (bands at 85 k-points) on 16 vCPUs, summing to 2.1 min.", "PBEsol+U DFPT permittivity and Born charges with their ground state (34 atoms, 8 k-points, spin-polarised): 94 s on 16 vCPUs (Intel Xeon).", "PBEsol+U DFPT permittivity and Born charges with their ground state (34 atoms, 30 k-points, further k-points of its own for the field's response, spin-polarised): 2.7 min on 16 vCPUs (Intel Xeon).", "PBEsol+U relaxation, 2 runs (34 atoms, spin-polarised): 25 s (120 k-points, 2 steps) and 36 s (30 k-points, 13 steps) on 16 vCPUs (AMD EPYC).", "PBEsol+U DFPT Γ-point phonons, permittivity and Born charges with their ground state, unfinished (34 atoms, 30 k-points, spin-polarised): 75 min on 16 vCPUs (Intel Xeon).", "Together these used 47 vCPU-hours."]}}